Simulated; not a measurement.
{"fragment": "CH3C(CH2)CH3", "formula": "C4H8", "face": "Mo(111)", "about": "Part of a network of reactions for the thermal atomic layer deposition of Mo on itself. The slab was cut from the crystal at rev-vdW-DF2's lattice (a = 3.149 Å), and is 9.7 Å thick, with its lowest 50% of atoms held. In rev-vdW-DF2 its surface energy is 8% above that of the lowest face that was tried, (110). In rev-vdW-DF2's tests of this slab with Cl, CO and an adatom, a finer k-mesh than the energies' moved an energy of adsorption by up to 0.03 eV (1.5%), a wider cell (where the site was the same) by 0.010 eV (0.6%), and more held layers by 0.06 eV (3.7%), where the percentages are of those energies' mean size.", "method": "Plane-wave PAW DFT. rev-vdW-DF2 made the structures and vibrations, from starts that learned potentials proposed, and r²SCAN+rVV10, optB88-vdW and RPBE are single points on those structures. optB88-vdW is close kin to rev-vdW-DF2, so their agreement shows little, and RPBE has no dispersion, so it binds large fragments too weakly. A star marks what is adsorbed. Each fragment is alone in its cell on a clean face, where a film that grows is crowded and rough. Energies are electronic, with no zero-point energy unless they say so. The slab is Mo84, with its lowest 42 atoms held, in a cell of 1.20 nm² by 27.5 Å, with a dipole correction. Its k-mesh is 2×2 shifted for structures and 3×3 shifted for energies, which are extrapolated from a Gaussian smearing of 0.2 eV. Each energy had a search for lower electronic states. rev-vdW-DF2's also tested for a magnet, and the other methods have spin only where it found one. Free molecules and solids were relaxed in rev-vdW-DF2 too, in cells and meshes of their own, and each method has one cutoff for them and the slab. Atoms count as bonded within 1.22 times the sum of their covalent radii plus 0.1 Å, and hollows of different stacking aren't told apart. Wavenumbers are with the slab held still, so by the reduced mass the stretch of a bond to one of its atoms is too low, by up to about half where that atom is much the lighter.", "search": "The learned potential PET-MAD relaxed 112 starts, which were made by docking it at random sites. It then tried 64 changes to the lowest. Another learned potential relaxed 144 more starts. DFT relaxed 4 of the proposed structures.", "known_errors": ["Against 9 binding energies of H, O and small molecules on Ru, Rh and Ir, derived from measurements, the mean absolute error was 0.33 eV (29% of the mean size) in rev-vdW-DF2, 0.49 (43%) in r²SCAN+rVV10, 0.33 (29%) in optB88-vdW and 0.29 (25%) in RPBE. In rev-vdW-DF2, all of them were too strong. RPBE's error is mostly that of NH₃ and two alkanes, which it binds too weakly or not at all. In rev-vdW-DF2, 7 differences between them of over 0.2 eV (0.61 on average) were 25% off, and 100% had the right sign. So rev-vdW-DF2 missed our pass mark (0.2 eV and 25%, with differences under 50% off and 85% right in sign). Trends between faces are barely tested. No measured case had a halogen, a precursor or a large ligand, or was on Mo or a compound.", "A random 75 early fragments were searched again, about three times as hard and from another seed. In rev-vdW-DF2 that found a state over 0.1 eV lower (3% of a mean formation energy) in 6 of them, by at most 0.8 eV. The larger ones among them had had about 50 to 65 starts on PET-MAD, where later ones have 112."], "adsorption_energy_eV": {"reaction": "CH3C(CH2)CH3(g) → CH3C(CH2)CH3*", "rev-vdW-DF2": -1.38, "r²SCAN+rVV10": -1.63, "optB88-vdW": -1.32, "RPBE": -0.14, "range": "1.49 eV, 133% of their mean size (0.31 eV without RPBE)", "signs": "agree"}, "formation_energy_eV": {"reaction": "4 CH4(g) → CH3C(CH2)CH3* + 4 H2(g)", "rev-vdW-DF2": 1.91, "r²SCAN+rVV10": 2.07, "optB88-vdW": 1.95, "RPBE": 3.53, "range": "1.62 eV, 68% of their mean size (0.16 eV without RPBE)", "signs": "agree"}, "desorption": {"about": "Whole, by detailed balance with an ideal gas, assuming that every collision sticks with no barrier, on 15 sites a nm². It may react sooner. The adsorbate's atoms vibrate harmonically on a rigid slab, with imaginary modes and those under 50 cm⁻¹ raised to that, which understates the entropy of what is loosely bound.", "°C": [200, 300, 400], "rev-vdW-DF2_zero_point_change_on_adsorbing_eV": -0.06, "free_energy_of_adsorption_at_10_Pa_eV": {"rev-vdW-DF2": [-0.13, 0.14, 0.4], "r²SCAN+rVV10": [-0.39, -0.12, 0.15], "optB88-vdW": [-0.07, 0.2, 0.46]}, "log10_rate_constant_per_s": {"rev-vdW-DF2": [2.6, 5.2, 7.0], "r²SCAN+rVV10": [-0.1, 3.0, 5.1], "optB88-vdW": [3.3, 5.7, 7.4], "range": [3.4, 2.7, 2.3]}, "unbound_at_this_structure_or_too_weakly_bound_for_a_rate_in": ["RPBE"]}, "in_rev-vdW-DF2": {"bonded": "C to 2 Mo (×2); C to 1 Mo; H to 1 Mo", "bonds_to_the_slab_Å": {"C1–Mo(s)": [2.24, 2.43], "C4–Mo(s)": [2.34, 2.45], "C5–Mo(s)": [2.55], "H8–Mo(s)": [2.1]}, "own_bonds_Å": {"C1–C4": 1.5, "C4–C5": 1.52, "C5–H8": 1.15, "C4–C9": 1.53}, "bader_charge_e": -0.76, "bader_charges_e": {"C1": -0.38, "C4": -0.25, "C5": -0.05, "C9": 0.02}, "work_function_eV": {"clean": 4.27, "with_it": 3.83}, "d_band_centre_of_the_bonded_atoms_when_clean_eV": -0.13, "largest_move_of_a_slab_atom_Å": 0.16, "wavenumbers_cm-1": "84 94 134 170 195 248 266 373 405 429 500 552 756 909 919 956 986 1012 1071 1160 1164 1342 1347 1351 1375 1385 1414 1489 2440 2649 2845 2906 2918 2927 2940 2994", "poses_and_their_eV_above_it_on_the_structures_mesh": [["C to 2 Mo (×2); C to 1 Mo; H to 1 Mo", 0.0], ["C to 2 Mo; H to 1 Mo (×2); C to 1 Mo (×2)", 0.2]], "structure_Å": "C1 0.00 0.00 1.55; H2 0.37 0.94 1.99; H3 -1.01 -0.19 2.02; C4 0.93 -1.17 1.73; C5 0.28 -2.42 2.29; H6 0.54 -2.56 3.35; H7 -0.82 -2.42 2.17; H8 0.59 -3.43 1.84; C9 2.21 -0.82 2.48; H10 2.97 -1.62 2.42; H11 2.70 0.08 2.06; H12 2.00 -0.62 3.55; Mo(s) 0.63 -0.36 -0.57; Mo(s) -1.91 0.20 0.06; Mo(s) 1.54 -2.73 0.10"}, "run_times": ["a search for a fragment's poses with the learned potential PET-MAD (96 atoms): 364 s on 16 vCPUs (Intel Xeon).", "relaxations with a learned potential, and not DFT (96 atoms): 14 s on one shared H100.", "rev-vdW-DF2 relaxation of a slab, 5 runs (84 to 96 atoms): 71 to 759 s each on 16 vCPUs (AMD EPYC, Intel Xeon).", "rev-vdW-DF2 single point on a slab, with a search for lower electronic states, 3 runs (84 to 96 atoms): 73 to 983 s each on 16 vCPUs (AMD EPYC, Intel Xeon).", "r²SCAN+rVV10 single point on a slab, with a search for lower electronic states, 2 runs (84 to 96 atoms): 220 to 358 s each on 16 vCPUs (AMD EPYC, Intel Xeon).", "optB88-vdW single point on a slab, with a search for lower electronic states, 2 runs (84 to 96 atoms): 70 to 373 s each on 16 vCPUs (AMD EPYC, Intel Xeon).", "RPBE single point on a slab, with a search for lower electronic states, 2 runs (84 to 96 atoms): 80 to 90 s each on 16 vCPUs (AMD EPYC).", "rev-vdW-DF2 force constants of an adsorbate by finite differences in the DFT code, 2 runs (96 atoms): 769 to 773 s each on 16 vCPUs (AMD EPYC)."]}